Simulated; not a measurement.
{"film": "amorphous InGaZnO₄ of low density (5.24 g/cm³)", "defect": "an oxygen vacancy", "series": "Oxygen vacancies in amorphous InGaZnO₄ of low density (5.24 g/cm³), from site to site", "method": "Plane-wave PAW DFT in our DFT code, at the one k-point (¼, ¼, ¼) and at the film's own fixed lattice. r²SCAN found the structures, with the middle of a smooth cutoff at 330 eV in the searches and then at 540 eV. HSE06, DD-PBE0 and HISS are single points at those structures, at 510 eV. DD-PBE0 has 1/ε∞ = 0.307 of exact exchange, by the film's calculated ε∞, and HISS is a double range-separated hybrid. An even number of electrons was relaxed without spin, and then tested for a lower magnetic state in r²SCAN, but in the hybrids only at saddles with a narrow gap. \"HSE06, relaxed\" is no single point, but has each structure converged again in HSE06. At each charge DFT relaxed starting structures about the site, and for a full shell that stayed there a learned potential proposed more. The lowest form at the site was taken, which needn't be the lowest in the cell. Where hops were searched, it then settled, step by step, into any lower minimum that it reaches with its electrons kept, either over less than 0.2 eV or, if that minimum is no hop away, by a way no higher than its lowest hop. Values are for the settled form unless they say otherwise. A vacancy lies at that O site of the perfect film which is left over when all O are matched to those by the least movement, so it can move while trapped electrons stay on some of the same metals. An ionised one often settles at another site, and its main level then includes that move. Annealing, which wasn't done, would let an ionised one find lower sites and the glass close up further about it, and so raise its levels. A formation energy has the Fermi level at the conduction edge, counts O from ½O₂ and H from ½H₂ at rest, and has Kumagai and Oba's correction for a charge's images. A level (q/q′) is the Fermi level at which those charges tie. Levels are counted from the same method's conduction edge in the perfect cell, with its atoms at rest, so a negative one is in the gap and a positive one in the band. That edge is at Γ, from a 2×2×2 mesh. Electrons that spread over more than a quarter of the atoms are the band's, and give no value. Atoms' shares and charges, lengths and harmonic wavenumbers are r²SCAN's. A free energy adds the ideal gas and three modes for each atom that comes or goes, and no other change in the film's vibrations or edges. To see whether the glass itself had relaxed, each full shell's form was undone, with any missing O put back in the best of up to 25 holes. A form one hop away wasn't, and may include such a gain. It's the end of one of the lowest few hops, and others may end lower. In, Ga and Zn count as bonded to O within 2.65, 2.35 and 2.5 Å, and to H within 2.45, 2.2 and 2.25. A bond to O is broken or made if it passes that by 0.15 Å on both sides. Coordinates are in Å from the O, the vacant site, the H or the middle of two H.", "film's_making": "The film is modelled by 8 cubic, periodic and stoichiometric cells of 168 atoms, with no surface and no hydrogen of their own. A learned potential cooled each from a melt, at 10 K/ps from 1,900 to 700 K, in a swollen box that it then released, which left it less dense, with wider voids. r²SCAN relaxed the cells to zero pressure, though a cube keeps a shear stress of about 1 GPa, and aged them: it put a vacancy (neutral, and +2) or a proton at each O, or a hydride beside each metal atom, relaxed, undid that and relaxed again, and kept any form that was over 0.04 eV lower with no O–O or metal–metal bond. A wider search can still find lower ones. A sputtered or ALD film isn't made so, and its structure may differ.", "known_errors": "At 34 sites r²SCAN's search was repeated with twice the effort and another seed. Of their 60 forms, 49 kept their energy within 0.05 eV. Seven came out lower, by up to 0.4 eV (about 30% of r²SCAN's gap), and four higher, by up to 0.75. Forms in five compositions were relaxed again in cells eight times as large, in r²SCAN at the lower cutoff and with no new search. Some bare vacancies then gave their electrons to the band, and fell by 0.4 to 1.5 eV (30% of r²SCAN's gap or more), so the small cell can hold forms that a film wouldn't. They were all three neutral ones whose filled level lay within 0.3 eV of the conduction edge, three of 13 from there to 0.7, and seven of nine at +1 within 0.6, but none of 13 deeper forms. With electrons kept at the defect, 39 levels moved by 0.05 eV (root mean square; 4% of that gap), and 81 formation energies by 0.06, but 20 others, in which more than five atoms move over 0.5 Å, by 0.18 (15%). At the same structures, 16 r²SCAN levels differed in VASP by 0.04 eV, and 40 formation energies by 0.07 (root mean squares; 3 and 5% of the gap). From each method's conduction edge, 29 levels lay on average 0.57 eV higher in r²SCAN than in the RPA with G₀W₀'s edge, and 0.40 higher in HSE06 (19 and 14% of G₀W₀'s gap). DD-PBE0's and HISS's differed from the RPA's by 2 and 5% of it (root mean squares), though their gaps are 17% wider. Where the ionised vacancy barely stays at its site, how far it settles depends on the search. ", "lab_check": "We found no measured thermodynamic level or formation energy of this defect in an amorphous film, so those and their trends with composition are unchecked. In crystalline ZnO, each method makes the vacancy deep, with no stable +1 charge, as is observed. Its filled level's depth there was 32% (1.0 eV) less than its absorption peak's energy in HSE06, which misses our bar of 0.8 eV, and 9 to 11% less in DD-PBE0 and HISS. With no bar set, 53 neutral vacancies' filled levels in amorphous InGaZnO₄ were compared with the mean optical depths of states in two sorts of transistor, which were put down to vacancies only by comparison with DFT. On average HSE06's were 17 and 31% too shallow, DD-PBE0's 36 and 13% too deep, and HISS's within 15%. HSE06's gap of amorphous InGaZnO₄ is 21% under measured ones, and DD-PBE0's and HISS's are 8 to 9% over.", "cell": {"atoms": "In24 Ga24 Zn24 O96", "side_Å": 13.47, "film's_density_g/cm³": 5.24}, "site": "cell 3, site 144 (In2Zn2), an O that was chosen at random, apart from its cell's others", "that_O_in_the_perfect_film": {"its_metals_(and_how_many_O_each_has)": "Zn at 1.96 Å (3 O), In at 2.12 Å (4 O), In at 2.18 Å (5 O), Zn at 2.22 Å (5 O)", "Bader_charge_e": -1.27, "electron's_potential_energy_over_the_mean_at_O_eV": -0.83, "atoms_within_3.5_Å_xyz": "O 0.00 0.00 0.00; Zn -1.63 0.17 -1.07; In 1.92 -0.83 -0.36; In 0.16 -0.28 2.15; Zn 0.62 2.13 0.09; O 2.48 1.20 -0.23; O 0.16 1.93 2.20; O 1.78 -1.73 1.58; O -2.86 0.77 0.32; O -1.29 2.96 -0.30"}, "cell's_gap_eV": {"r²SCAN": 1.25, "HSE06": 2.36, "DD-PBE0": 3.6, "HISS": 3.22, "HSE06, relaxed": 2.39}, "calculated_static_permittivity_in_the_correction": 10.0, "charges": [{"charge": "+2", "starting_structures": "24, of which 1 went to another place or bonding", "film's_change": {"furthest_move": "Zn by 2.56 Å", "move_over_0.5_Å": "3 Zn, 13 O, 4 In and 2 Ga", "bonds_broken": "3 In–O, 2 Ga–O and 4 Zn–O", "bonds_made": "5 In–O, 2 Ga–O and 7 Zn–O"}, "atoms_within_3.5_Å_xyz": "Zn 0.73 2.13 0.21; O 2.45 1.01 -0.02; O -0.41 2.29 -1.28; O 0.29 1.55 2.29; O -2.93 0.52 0.25; Zn -0.08 1.20 -2.82; In 0.46 -0.53 3.04; In 2.95 -1.11 0.04; O 1.91 -1.77 1.84", "formation_energy_eV": {"r²SCAN": 3.79, "HSE06": 4.45, "DD-PBE0": 5.66, "HISS": 5.84, "HSE06, relaxed": 4.57}, "of_which_the_images'_correction_in_r²SCAN_eV": 0.32, "a_lower_form_one_hop_away": {"hop": "the vacancy moves", "barrier_in_r²SCAN_eV": 1.24, "formation_energy_eV": {"r²SCAN": 3.12, "HSE06": 3.26, "DD-PBE0": 4.38, "HISS": 4.23, "HSE06, relaxed": 3.38}}}, {"charge": "+1", "starting_structures": "8, of which 1 gave electrons to the conduction band and 3 trapped their charge elsewhere in the film", "trapped_electrons": {"of_the_highest_filled_level": "In with 4 O has 20% (and gains 0.33 e), In with 4 O has 17% (and gains 0.26 e)", "closest_of_those_metals": "In–In at 3.03 Å, against 3.11 in the perfect film"}, "film's_change": {"furthest_move": "O by 0.98 Å", "move_over_0.5_Å": "10 O, 2 Zn and 1 In", "bonds_broken": "3 In–O, 2 Ga–O and 2 Zn–O", "bonds_made": "1 In–O, 1 Ga–O and 4 Zn–O"}, "trapped_electrons'_Kohn–Sham_level_eV": {"r²SCAN": -1.24, "HSE06": -1.87, "DD-PBE0": -2.98, "HISS": -2.42, "HSE06, relaxed": -1.88}, "formation_energy_eV": {"r²SCAN": 4.32, "HSE06": 4.39, "DD-PBE0": 5.04, "HISS": 5.14, "HSE06, relaxed": 4.44}, "of_which_the_images'_correction_in_r²SCAN_eV": 0.11}, {"charge": "0", "starting_structures": "35", "trapped_electrons": {"in_a_bond_whose_level_is_mixed_with_r²SCAN's_highest_valence_state,_or_lies_under_it": "In with 3 O (and gains 0.68 e), In with 4 O (and gains 0.41 e)", "closest_of_those_metals": "In–In at 2.76 Å, against 3.11 in the perfect film"}, "film's_change": {"furthest_move": "O by 1.07 Å", "move_over_0.5_Å": "10 O, 1 Zn and 1 Ga", "bonds_broken": "4 In–O, 2 Ga–O and 2 Zn–O", "bonds_made": "1 In–O, 1 Ga–O and 3 Zn–O"}, "atoms_within_3.5_Å_xyz": "In 0.27 -0.66 1.96; In 2.02 -0.65 -0.18; Zn 0.71 2.36 0.14; Zn -1.74 1.01 -1.60; O 0.19 1.70 2.07; O -2.60 0.83 0.25; O -0.81 2.51 -0.97; O 2.42 1.46 -0.36; O -2.54 -2.17 0.43", "trapped_electrons'_Kohn–Sham_level_eV": {"HSE06": -2.17, "DD-PBE0": -3.29, "HISS": -2.77, "HSE06, relaxed": -2.24}, "formation_energy_eV": {"r²SCAN": 3.35, "HSE06": 3.09, "DD-PBE0": 3.2, "HISS": 3.46, "HSE06, relaxed": 3.08}}], "level_(+2/0)_from_the_conduction_edge_eV": {"r²SCAN": -0.22, "HSE06": -0.68, "DD-PBE0": -1.23, "HISS": -1.19, "HSE06, relaxed": -0.75}, "that_level_with_the_lower_forms_one_hop_away_eV": {"r²SCAN": 0.12, "HSE06": -0.09, "DD-PBE0": -0.59, "HISS": -0.39, "HSE06, relaxed": -0.15}, "stable_charge_at_the_conduction_edge,_before_any_hop": {"r²SCAN": "0", "HSE06": "0", "DD-PBE0": "0", "HISS": "0", "HSE06, relaxed": "0"}, "those_methods_agree_on_it": true, "levels_with_every_charge_at_the_chosen_site_eV": {"(+2/+1)": {"r²SCAN": 0.53, "HSE06": -0.06, "DD-PBE0": -0.63, "HISS": -0.7, "HSE06, relaxed": -0.13}, "(+1/0)": {"r²SCAN": -0.97, "HSE06": -1.3, "DD-PBE0": -1.84, "HISS": -1.68, "HSE06, relaxed": -1.37}}, "correlation_energy_U_there,_the_second_electron's_level_less_the_first's_eV": {"r²SCAN": -1.5, "HSE06": -1.24, "DD-PBE0": -1.21, "HISS": -0.98, "HSE06, relaxed": -1.24}, "notes": ["At charge 0, the film doesn't go back once the defect is undone, but in r²SCAN stays 0.07 eV over where it began.", "In r²SCAN, the other charge is the stable one after that hop."], "note_on_the_runs": "A run of rough relaxations has up to four, with the time of all and the steps of the longest.", "run_times": ["rough r²SCAN relaxations of a search, in our DFT code, 30 runs (167 to 168 atoms): 80 to 769 s each on 8 vCPUs (AMD EPYC, Intel Xeon).", "relaxations with a learned potential, and not DFT, 2 runs (167 atoms): 7 s each on one shared H100.", "rough r²SCAN relaxations of a search, in our DFT code, 16 runs (167 to 168 atoms): 113 to 1,226 s each on 4 vCPUs (AMD EPYC, Intel Xeon).", "r²SCAN relaxation and single point, in our DFT code, 5 runs (167 to 168 atoms): 232 to 441 s each on 8 vCPUs (AMD EPYC, Intel Xeon).", "single points in HSE06, DD-PBE0, HISS, with the search for lower states, in our DFT code, 2 runs (167 to 168 atoms): 42 to 63 s each on one H200.", "HSE06 relaxation and single point, in our DFT code, 2 runs (167 to 168 atoms): 24 to 26 s each on one H200.", "single points in HSE06, DD-PBE0, HISS, with the search for lower states, in our DFT code, 2 runs (167 atoms): 65 to 147 s each on one H100.", "HSE06 relaxation and single point, in our DFT code (167 atoms): 3,281 s on 16 vCPUs (Intel Xeon).", "HSE06 relaxation and single point, in our DFT code (167 atoms): 47 s on one H100.", "the molecule O₂ in each method, in our DFT code (2 atoms): 46 s on one H200.", "r²SCAN force constants by finite differences, in our DFT code (168 atoms): 281 s on 8 vCPUs (AMD EPYC).", "single points in r²SCAN, HSE06, DD-PBE0, HISS, with the search for lower states, in our DFT code (168 atoms): 137 s on one H200.", "single points in HSE06, with the search for lower states, in our DFT code (168 atoms): 43 s on one H200."]}